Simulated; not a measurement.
{"series": "Loss of F from InF2Z as a radical, in the gas", "what_changes": "the ligand Z, which stays", "about": "These values are gathered from the members' own records, and the series may have further members that aren't given here. A pair of members is compared in the methods that have both. The methods disagree on it if two put it in opposite orders, each by more than any stated margin, and it's otherwise too close to tell if one is within that margin. Signs are counted likewise. A percentage is null where the mean size is within the margin. Agreement between methods doesn't show that they're right.", "quantities": [{"quantity": "the reaction's enthalpy at 298 K, in kJ/mol", "methods_and_checks": ["Single points, in Gaussian bases, on PBE0-D3(BJ) structures, with shared vibrational and spin–orbit terms. CCSD(T) is in a triple-zeta basis, with MP2's correction to quadruple zeta. A member may never have been made. The check that follows covers only the members that are marked as within it. On 36 measured main-group bond enthalpies (nearly all to H, halogens or alkyls, and none of them to Ga or In), ωB97M-V is off by a mean of 10 kJ/mol (3.1%), and passes the marks that were set beforehand."], "members": [{"member": "InHF2 (Z = H)", "ωB97M-V": 467.6, "PBE0-D3(BJ)": 450.2, "r²SCAN-D4": 459.0, "ωB97M(2)": 465.5, "CCSD(T)": 464.0}, {"member": "InMeF2 (Z = Me)", "ωB97M-V": 467.8, "PBE0-D3(BJ)": 450.3, "r²SCAN-D4": 458.2, "ωB97M(2)": 466.1, "CCSD(T)": 463.3}, {"member": "InF3 (Z = F)", "ωB97M-V": 425.8, "PBE0-D3(BJ)": 409.1, "r²SCAN-D4": 417.9, "ωB97M(2)": 424.4, "CCSD(T)": 424.9}, {"member": "InF2Cl (Z = Cl)", "ωB97M-V": 433.4, "PBE0-D3(BJ)": 416.0, "r²SCAN-D4": 425.6, "ωB97M(2)": 432.6, "CCSD(T)": 431.1}, {"member": "InF2(OH) (Z = OH, hydroxo)", "ωB97M-V": 436.0, "PBE0-D3(BJ)": 418.8, "r²SCAN-D4": 426.3, "ωB97M(2)": 435.1, "CCSD(T)": 435.0}], "agreement": {"margin": 4.0, "all methods": {"on_each_member's_sign": {"agree": 5, "disagree": 0}, "on_each_pair's_order": {"agree": 8, "disagree": 0, "too_close_to_tell": 2}}, "PBE0-D3(BJ) against ωB97M-V": {"on_each_member's_sign": {"agree": 5, "disagree": 0}, "on_each_pair's_order": {"agree": 8, "disagree": 0, "too_close_to_tell": 2}, "mean_difference": -17.2, "mean_absolute_difference_as_percent_of_the_mean_size": 3.9, "mean_absolute_difference_in_changes_between_members_as_percent_of_their_mean_size": 1.5}, "r²SCAN-D4 against ωB97M-V": {"on_each_member's_sign": {"agree": 5, "disagree": 0}, "on_each_pair's_order": {"agree": 8, "disagree": 0, "too_close_to_tell": 2}, "mean_difference": -8.72, "mean_absolute_difference_as_percent_of_the_mean_size": 2.0, "mean_absolute_difference_in_changes_between_members_as_percent_of_their_mean_size": 4.7}, "ωB97M(2) against ωB97M-V": {"on_each_member's_sign": {"agree": 5, "disagree": 0}, "on_each_pair's_order": {"agree": 8, "disagree": 0, "too_close_to_tell": 2}, "mean_difference": -1.38, "mean_absolute_difference_as_percent_of_the_mean_size": 0.3, "mean_absolute_difference_in_changes_between_members_as_percent_of_their_mean_size": 2.9}, "CCSD(T) against ωB97M-V": {"on_each_member's_sign": {"agree": 5, "disagree": 0}, "on_each_pair's_order": {"agree": 8, "disagree": 0, "too_close_to_tell": 2}, "mean_difference": -2.46, "mean_absolute_difference_as_percent_of_the_mean_size": 0.6, "mean_absolute_difference_in_changes_between_members_as_percent_of_their_mean_size": 8.3}}}, {"quantity": "the length of the bond that breaks, in Å", "methods_and_checks": ["Relaxed in PBE0-D3(BJ), in the DFT code. On 33 measured gas-phase bond lengths, PBE0-D3(BJ) is off by a mean of 0.009 Å (0.5%), and passes the marks that were set beforehand."], "members": [{"member": "InHF2 (Z = H)", "PBE0-D3(BJ)": 1.935}, {"member": "InMeF2 (Z = Me)", "PBE0-D3(BJ)": 1.944}, {"member": "InF3 (Z = F)", "PBE0-D3(BJ)": 1.919}, {"member": "InF2Cl (Z = Cl)", "PBE0-D3(BJ)": 1.923}, {"member": "InF2(OH) (Z = OH, hydroxo)", "PBE0-D3(BJ)": 1.935}]}]}